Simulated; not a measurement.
{"material": "amorphous SiO₂/largely crystalline HfO₂ with an oxide layer of 75% Na and 25% Ta", "family": "dipole layers between amorphous silica and largely crystalline hafnia", "design": {"dopant": "Na", "codopant": "Ta", "share": 25}, "added_cations_1e14_per_cm2": {"Na": 5.44, "Ta": 1.81}, "method": "Learned potentials made this structure. NEP89 quenched the two films, and PET-MAD relaxed them, and then, with every mass set to 25 u, melted the middle of the stack at 5000 K, held it at 3200 K for 4.5 ps, cooled it to 1400 K in 9 ps and then to 100 K, and relaxed it. r²SCAN at 500 eV (PAW, Γ point, dipole correction) then relaxed it for up to 12 steps, towards 0.12 eV/Å. Atoms tagged 0 stayed where the potentials put them, and those tagged 2 moved as one body. The undoped stacks' and crystalline oxides' values were calculated beforehand in the DFT code, with the same PAW files. A threshold shift is the vacuum step of a blank, which is the same stack with a layer of HfO₂, less this stack's.", "check_against_measurements": "This method missed its check: for six elements, differences between mean shifts were 0.32 V off, where 0.25 was allowed and predicting no change gives 0.44. That supports a large change's direction, and not its size. The other quantities are unchecked. No measured shift was compared for Na.", "limits": "There is no silicon channel, gate metal or fixed charge, and the layer was put at the interface by hand. The potentials have no explicit long-range electrostatics. PET-MAD's energies favour large dipoles more than r²SCAN's do, so it probably exaggerates differences between layers. The slab's free faces can set its gap. The melt's height is fixed by an assumed volume for each oxide, which the added thickness mostly repeats.", "note": "This is one small glass. Its step scatters from glass to glass by 0.6 to 1.2 V, depending on the layer, so only the mean of many is a prediction. A state's shares are as the DFT code divides it among the atoms, and another division would give other shares.", "zero_of_the_shifts": "The blank only adds HfO₂ to HfO₂, which should shift nothing, yet its vacuum step lies 0.26 ± 0.05 V from that of the stack with no layer, for an unknown cause. So the zero of these shifts is unsure by about that much, and those from the blank were mostly more negative than the measured ones.", "threshold_shift_of_all_cells_V": {"mean": -1.334, "standard_error": 0.088, "cells": 127, "mean_from_the_stack_with_no_layer": -1.066}, "r2SCAN": {"vacuum_step_hafnia_less_silica_eV": 0.872, "slab_gap_eV": 2.781, "highest_filled_state_shares": {"O": 0.94, "Si": 0.0, "Hf": 0.05, "Na": 0.0, "Ta": 0.0}, "lowest_empty_state_shares": {"O": 0.66, "Si": 0.29, "Hf": 0.0, "Na": 0.05, "Ta": 0.0}, "threshold_shift_V": -2.875, "largest_force_left_eV_per_angstrom": 0.117, "dopants": {"Na": {"effective_coordination_number": 4.12, "oxygen_bond_angstrom": 2.384, "share_of_its_oxygens_on_Si": 0.5, "share_of_its_oxygens_on_Hf": 0.54}, "Ta": {"effective_coordination_number": 5.47, "oxygen_bond_angstrom": 1.971, "share_of_its_oxygens_on_Si": 0.42, "share_of_its_oxygens_on_Hf": 0.67}}, "Si_O_Si_bridges": 42, "oxygens_on_one_Si": 12, "O_O_bonds": 0}, "structure_from_the_learned_potentials": {"cell_angstrom": [10.5, 10.5, 29.0], "elements": "O O Si O Si Si Si O O O O Si O O O O O O O Si O Si O Si O Si Si O O Si O Si O O O O O Si O O Si O Si Si O O Si O O O O Si Si O O O Si O Si O O O O O O O O Si O Si Si O Hf O O Hf O Hf O O Hf O Hf O O O O O Hf Hf O O Hf O O O O Hf O O Hf O O O O O O O Hf Hf O O O O Hf O Hf O Hf Hf O O Hf Hf Hf O O Hf O O Hf O Hf O O O O Hf O Hf O O O O O Na Ta Na Na O O Na O O Ta O O Na O Na", "tags": "0111000110110110100101010110110110111100010001011111101100011000100111012211111112222121122112112121121111221221212222211222112122222111221121211111111111111111", "positions_angstrom": [[1.367, 3.552, 9.096], [1.413, 5.506, 12.41], [7.977, 5.861, 10.578], [4.874, 3.4, 10.979], [2.68, 0.043, 7.301], [1.785, 3.06, 7.6], [7.221, 2.867, 5.985], [5.084, 6.745, 16.389], [8.959, 0.216, 10.7], [1.906, 1.447, 7.533], [6.538, 9.943, 11.408], [3.872, 7.745, 12.165], [5.672, 4.278, 8.688], [10.192, 5.916, 16.375], [4.403, 3.908, 16.28], [3.459, 10.0, 8.647], [2.558, 1.419, 15.206], [0.466, 3.497, 6.675], [2.461, 7.602, 8.627], [1.094, 0.631, 15.227], [6.526, 1.433, 5.584], [10.298, 4.605, 15.413], [8.234, 2.994, 7.337], [7.382, 0.287, 10.312], [9.153, 5.465, 6.607], [2.879, 5.402, 13.141], [6.24, 3.404, 10.116], [6.089, 9.77, 6.818], [6.861, 1.863, 10.087], [3.969, 2.773, 12.199], [8.081, 5.749, 8.926], [0.02, 10.347, 10.49], [0.691, 1.252, 10.103], [5.876, 3.805, 6.198], [1.045, 9.827, 14.298], [0.58, 9.718, 11.864], [7.196, 7.215, 11.071], [1.216, 2.691, 10.536], [10.291, 7.312, 7.92], [7.688, 7.738, 7.396], [4.943, 3.433, 7.509], [0.696, 2.824, 17.861], [8.811, 6.591, 7.728], [9.366, 3.856, 6.455], [3.839, 0.305, 6.154], [3.781, 8.444, 10.734], [5.399, 0.698, 6.55], [2.624, 2.474, 11.281], [9.419, 5.796, 11.392], [3.412, 3.901, 13.219], [3.817, 6.127, 11.972], [10.431, 4.85, 12.294], [6.784, 8.473, 12.151], [5.242, 8.067, 8.608], [7.23, 4.438, 10.866], [0.136, 3.449, 11.491], [3.756, 8.474, 9.179], [8.5, 3.417, 5.066], [6.584, 8.789, 7.985], [3.059, 0.053, 12.819], [0.83, 0.328, 16.775], [1.533, 9.385, 7.005], [3.312, 3.668, 7.298], [7.314, 9.8, 9.034], [4.848, 1.802, 13.117], [0.505, 9.265, 9.398], [5.182, 1.82, 7.74], [10.382, 7.586, 16.409], [7.815, 8.61, 13.305], [1.82, 9.592, 12.903], [1.046, 8.33, 8.184], [10.328, 8.117, 17.936], [8.364, 9.656, 22.4], [4.866, 0.592, 23.927], [5.147, 0.705, 16.268], [1.529, 0.279, 18.751], [1.453, 1.603, 20.224], [4.217, 0.465, 14.533], [8.382, 9.394, 20.21], [3.103, 9.447, 18.204], [10.026, 2.663, 19.88], [10.111, 5.524, 22.119], [1.359, 4.405, 22.404], [3.114, 0.268, 22.116], [3.112, 5.516, 22.109], [1.413, 7.773, 15.865], [10.114, 0.274, 22.108], [4.939, 6.84, 19.459], [2.701, 3.124, 16.649], [6.613, 6.992, 23.5], [1.361, 0.59, 23.928], [10.019, 0.734, 18.78], [4.865, 0.052, 18.19], [1.359, 3.032, 23.878], [3.235, 1.604, 18.287], [10.328, 1.556, 14.91], [4.858, 3.034, 23.882], [4.745, 5.367, 17.862], [3.111, 2.99, 21.922], [6.137, 1.438, 18.901], [6.859, 3.236, 19.753], [8.36, 5.844, 23.934], [1.347, 9.374, 20.186], [1.226, 4.106, 20.312], [1.316, 6.881, 19.956], [1.341, 4.097, 15.514], [10.112, 8.247, 21.921], [6.612, 8.245, 21.918], [6.592, 8.004, 19.818], [10.113, 6.994, 23.506], [4.863, 5.843, 23.923], [2.973, 6.865, 17.764], [10.114, 2.998, 21.92], [8.519, 2.659, 18.237], [3.113, 6.989, 23.497], [3.113, 8.242, 21.913], [10.114, 1.74, 23.502], [6.614, 0.273, 22.11], [6.614, 1.738, 23.506], [2.888, 3.058, 19.879], [4.83, 9.44, 20.21], [8.364, 0.591, 23.928], [1.362, 9.656, 22.4], [3.113, 1.739, 23.506], [10.028, 7.822, 19.866], [4.825, 3.853, 20.261], [8.362, 8.286, 23.874], [3.015, 7.921, 19.647], [4.862, 8.284, 23.871], [8.365, 3.032, 23.876], [4.862, 4.401, 22.403], [6.614, 5.52, 22.112], [8.363, 4.408, 22.406], [8.544, 4.191, 20.336], [8.273, 1.633, 20.431], [8.249, 6.921, 19.653], [1.365, 8.284, 23.872], [4.864, 9.655, 22.4], [6.558, 9.319, 18.212], [7.99, 0.402, 18.856], [1.365, 5.843, 23.93], [9.27, 8.199, 15.491], [6.608, 2.994, 21.925], [2.978, 4.311, 18.281], [8.35, 0.604, 16.744], [7.074, 7.895, 15.848], [9.712, 1.92, 16.862], [6.538, 2.866, 16.504], [9.731, 7.569, 13.414], [3.115, 6.147, 14.526], [6.427, 4.455, 18.201], [1.013, 5.381, 18.335], [9.886, 4.92, 13.814], [2.438, 8.086, 12.853], [3.302, 7.443, 15.942], [3.898, 9.063, 15.188], [5.286, 8.156, 12.791], [3.467, 5.142, 9.829], [9.181, 3.555, 15.914], [8.784, 10.177, 14.621]]}, "structure_after_r2SCAN": {"cell_angstrom": [10.5, 10.5, 29.0], "elements": "O O Si O Si Si Si O O O O Si O O O O O O O Si O Si O Si O Si Si O O Si O Si O O O O O Si O O Si O Si Si O O Si O O O O Si Si O O O Si O Si O O O O O O O O Si O Si Si O Hf O O Hf O Hf O O Hf O Hf O O O O O Hf Hf O O Hf O O O O Hf O O Hf O O O O O O O Hf Hf O O O O Hf O Hf O Hf Hf O O Hf Hf Hf O O Hf O O Hf O Hf O O O O Hf O Hf O O O O O Na Ta Na Na O O Na O O Ta O O Na O Na", "tags": "0111000110110110100101010110110110111100010001011111101100011000100111012211111112222121122112112121121111221221212222211222112122222111221121211111111111111111", "positions_angstrom": [[1.367, 3.552, 9.096], [1.32, 5.524, 12.462], [7.929, 5.89, 10.571], [4.88, 3.393, 11.063], [2.68, 0.043, 7.301], [1.785, 3.06, 7.6], [7.221, 2.867, 5.985], [4.659, 6.785, 16.634], [8.942, 0.275, 10.626], [1.906, 1.447, 7.533], [6.453, 9.988, 11.343], [3.846, 7.789, 12.212], [5.672, 4.278, 8.688], [9.852, 5.846, 16.342], [4.014, 3.928, 16.421], [3.459, 10.0, 8.647], [2.193, 1.36, 15.313], [0.466, 3.497, 6.675], [2.461, 7.602, 8.627], [0.741, 0.55, 15.27], [6.526, 1.433, 5.584], [10.0, 4.544, 15.381], [8.234, 2.994, 7.337], [7.357, 0.316, 10.292], [9.153, 5.465, 6.607], [2.769, 5.446, 13.243], [6.211, 3.415, 10.149], [6.089, 9.77, 6.818], [6.844, 1.889, 10.056], [3.915, 2.806, 12.281], [8.081, 5.749, 8.926], [-0.007, 10.352, 10.485], [0.722, 1.245, 10.142], [5.876, 3.805, 6.198], [0.814, 9.777, 14.291], [0.48, 9.666, 11.844], [7.081, 7.223, 10.982], [1.182, 2.714, 10.551], [10.291, 7.312, 7.92], [7.688, 7.738, 7.396], [4.943, 3.433, 7.509], [0.348, 2.7, 17.835], [8.811, 6.591, 7.728], [9.366, 3.856, 6.455], [3.839, 0.305, 6.154], [3.782, 8.403, 10.733], [5.399, 0.698, 6.55], [2.598, 2.596, 11.289], [9.371, 5.845, 11.367], [3.35, 3.955, 13.275], [3.754, 6.17, 12.107], [10.34, 4.876, 12.29], [6.765, 8.514, 12.068], [5.242, 8.067, 8.608], [7.2, 4.466, 10.868], [0.072, 3.49, 11.451], [3.756, 8.474, 9.179], [8.5, 3.417, 5.066], [6.584, 8.789, 7.985], [2.815, 0.194, 12.859], [0.396, 0.204, 16.794], [1.533, 9.385, 7.005], [3.312, 3.668, 7.298], [7.314, 9.8, 9.034], [4.705, 1.801, 13.235], [0.505, 9.265, 9.398], [5.182, 1.82, 7.74], [10.006, 7.512, 16.438], [7.946, 8.685, 13.042], [1.674, 9.622, 12.932], [1.046, 8.33, 8.184], [9.939, 7.96, 17.986], [7.876, 9.723, 22.445], [4.378, 0.659, 23.972], [4.759, 0.79, 16.378], [1.075, 0.32, 18.775], [0.96, 1.629, 20.275], [3.914, 0.495, 14.653], [7.902, 9.444, 20.258], [2.652, 9.449, 18.22], [9.552, 2.696, 19.932], [9.623, 5.591, 22.163], [0.871, 4.472, 22.449], [2.626, 0.335, 22.16], [2.624, 5.583, 22.154], [1.023, 7.73, 15.852], [9.626, 0.34, 22.152], [4.454, 6.906, 19.586], [2.327, 3.095, 16.71], [6.125, 7.059, 23.545], [0.873, 0.657, 23.973], [9.567, 0.726, 18.794], [4.412, 0.073, 18.301], [0.871, 3.1, 23.923], [2.818, 1.605, 18.388], [9.97, 1.456, 14.917], [4.37, 3.101, 23.927], [4.279, 5.338, 18.076], [2.623, 3.057, 21.967], [5.703, 1.483, 18.945], [6.392, 3.265, 19.812], [7.872, 5.911, 23.979], [0.862, 9.412, 20.198], [0.72, 4.138, 20.33], [0.846, 6.91, 20.092], [1.036, 4.039, 15.483], [9.624, 8.314, 21.966], [6.124, 8.312, 21.962], [6.129, 8.054, 19.899], [9.625, 7.061, 23.551], [4.375, 5.91, 23.968], [2.476, 6.875, 17.871], [9.626, 3.064, 21.965], [8.127, 2.681, 18.226], [2.625, 7.056, 23.542], [2.625, 8.309, 21.958], [9.626, 1.808, 23.547], [6.126, 0.34, 22.155], [6.126, 1.806, 23.55], [2.378, 3.082, 19.936], [4.366, 9.549, 20.246], [7.876, 0.658, 23.973], [0.874, 9.723, 22.444], [2.625, 1.806, 23.551], [9.568, 7.854, 19.928], [4.333, 3.954, 20.243], [7.874, 8.353, 23.918], [2.515, 7.95, 19.722], [4.374, 8.351, 23.916], [7.877, 3.099, 23.92], [4.374, 4.468, 22.448], [6.126, 5.587, 22.157], [7.875, 4.475, 22.45], [8.073, 4.226, 20.369], [7.814, 1.674, 20.453], [7.769, 6.985, 19.67], [0.877, 8.351, 23.917], [4.376, 9.722, 22.444], [6.109, 9.338, 18.258], [7.543, 0.432, 18.881], [0.877, 5.91, 23.974], [8.852, 8.141, 15.578], [6.12, 3.061, 21.97], [2.472, 4.313, 18.33], [7.921, 0.588, 16.763], [6.765, 7.802, 16.422], [9.31, 1.876, 16.868], [6.147, 2.945, 16.57], [9.718, 7.621, 13.563], [2.883, 6.19, 14.636], [6.02, 4.512, 18.278], [0.561, 5.449, 18.406], [9.687, 4.881, 13.763], [2.412, 8.171, 12.862], [2.94, 7.484, 16.082], [3.565, 9.089, 15.263], [5.29, 8.207, 12.787], [3.405, 5.089, 10.061], [8.862, 3.507, 15.858], [8.38, 10.113, 14.701]]}, "run_times": ["melt and quench of 2 cells with the learned potential PET-MAD, 64 runs (160 atoms): 1,994 to 6,026 s each on 4 vCPUs (AMD EPYC, Intel Xeon).", "r²SCAN relaxation, 127 runs (160 atoms): 106 to 1,113 s each on 16 vCPUs (AMD EPYC, Intel Xeon).", "HSE06 single point, 4 runs (160 atoms): 590 to 739 s each on 16 vCPUs (AMD EPYC, Intel Xeon)."]}